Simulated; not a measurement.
{"formula": "MgRh4Sn6", "space_group": "I-42m", "property": "plasma frequency and Fermi velocity", "method": {"name": "r²SCAN", "program": "The DFT code and BoltzTraP2 26.3.1", "known_error": "In our tests on 28 metals, its plasma frequencies missed the measured ones by 13% in the median and were mostly too high, most of all in the magnets Fe and FeSn, at 1.7 and 2.6 times the measured."}, "notes": ["BoltzTraP2 interpolated the bands from 102 irreducible k-points. The sums over the Fermi surface are at 300 K, without spin–orbit coupling. The plasma frequency is Drude's, unscreened. All electrons are taken to have one mean free path λ, which isn't calculated. Correlations that make electrons heavier are left out."], "values": {"plasma_frequency_eV": 3.0, "rms_fermi_velocity_1e5_m_per_s": 5.4, "resistivity_times_mean_free_path_1e-16_ohm_m2": 33.1, "lowest_plasma_frequency_eV": 2.19, "highest_plasma_frequency_eV": 3.33, "resistivity_times_mean_free_path_along_best_axis_1e-16_ohm_m2": 27.7, "resistivity_times_mean_free_path_along_worst_axis_1e-16_ohm_m2": 53.9}, "structure": {"cell": {"a": 6.861, "c": 9.717}, "sites": [["Mg", "2a", 0, 0, 0], ["Rh", "8i", 0.1866, 0.1866, 0.4238], ["Sn", "4c", 0, 0.5, 0], ["Sn", "8i", 0.1613, 0.1613, 0.7065]], "relaxed_in": "r²SCAN", "starting_structure": "a calculated one from the Alexandria database"}, "ground_state": {"method": "r²SCAN", "program": "dft", "energy_above_hull_meV_per_atom": 9, "magnetic_order": "none"}, "notes_on_the_results": {"notes": ["The plasma frequency is 3.33 eV in the ab plane and 2.19 along c, with a root mean square of 3.00. On their own k-mesh, these sums have 0.24 states per eV and atom at the Fermi level.", "The resistivity times λ is 27.7 × 10⁻¹⁶ Ω m² in the ab plane and 53.9 along c, with a harmonic mean of 33.1."]}, "run_times": {"this_property": ["r²SCAN single point with band energies (11 atoms, 200 k-points, bands at 40 k-points): 39 s on 4 vCPUs (AMD EPYC).", "r²SCAN single point with band energies, 2 runs (11 atoms, 200 k-points): 15 s (bands at 102 k-points) and 50 s (bands at 320 k-points) on 16 vCPUs (AMD EPYC).", "BoltzTraP2, band interpolation and Boltzmann transport, 2 runs (11 atoms, 5 bands): 7 s (102 irreducible k-points) and 8 s (40 irreducible k-points) on 4 vCPUs (AMD EPYC).", "Together these used 21 vCPU-minutes."]}}